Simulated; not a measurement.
{"material": "amorphous Si₇₃Al₂₇ oxynitride with 63% N", "nominal_atomic_percent": {"Al": 11.17, "N": 36.95, "O": 21.7, "Si": 30.19}, "how_its_cells_were_made": "The learned potential PET-MAD-S 1.6 cooled 6 melts of about 100 atoms (starting temperature 3900 to 4200 K) at 86 to 93 K/ps, with its pressure corrected to DFT's, to 45% of their starting temperature, and then to 300 K in a few ps. VASP, in r²SCAN+rVV10 without spin, then relaxed each glass's atoms and volume at 0 K. Springs kept the hot anions from pairing. So fast a quench leaves more disorder than a real glass has, and the composition may really crystallise or unmix.", "cell": "Number 2 of 6. One cell's values scatter about the glass's.", "atoms_in_the_cell": {"Al": 12, "N": 38, "O": 23, "Si": 31}, "structure": {"method": "A learned potential's quench, last relaxed in r²SCAN+rVV10 by our DFT code.", "cubic_cell_side_angstrom": 10.684, "positions_angstrom": {"Al": [[1.56, 3.8, 6.82], [0.96, 8.99, 7.55], [2.23, 5.49, 8.89], [0.07, 7.4, 3.13], [3.75, 6.46, 6.49], [0.28, 3.9, 10.07], [9.4, 6.02, 0.76], [0.76, 6.34, 6.01], [7.95, 1.14, 2.11], [4.62, 1.64, 0.69], [6.62, 7.25, 1.54], [4.76, 6.71, 9.36]], "N": [[7.71, 3.8, 9.09], [7.96, 6.08, 1.88], [2.98, 9.56, 3.39], [3.43, 3.04, 6.97], [4.07, 7.33, 4.83], [10.39, 10.6, 7.55], [7.73, 1.05, 8.55], [0.7, 2.16, 6.93], [6.54, 6.63, 8.6], [5.61, 0.45, 10.32], [9.82, 0.9, 4.68], [0.3, 9.17, 3.62], [7.21, 1.35, 3.74], [7.9, 9.02, 8.15], [5.38, 10.12, 7.64], [10.68, 4.65, 6.08], [5.25, 5.43, 6.48], [6.59, 5.89, 4.28], [5.93, 8.19, 3.04], [7.79, 10.57, 6.17], [0.2, 6.99, 1.32], [3.88, 4.82, 3.99], [3.38, 7.08, 2.33], [8.81, 6.69, 9.61], [1.38, 2.95, 0.54], [0.43, 5.55, 9.35], [4.45, 9.56, 1.44], [4.91, 2.42, 2.42], [6.91, 8.52, 0.17], [6.51, 7.92, 6.0], [8.09, 5.43, 6.92], [9.98, 2.39, 9.41], [5.7, 3.19, 5.05], [2.21, 5.7, 7.01], [2.71, 6.68, 10.35], [5.71, 2.33, 7.79], [8.33, 2.67, 6.29], [3.95, 2.53, 9.9]], "O": [[8.63, 4.36, 4.24], [7.88, 2.15, 0.75], [1.45, 6.49, 4.16], [10.54, 7.45, 7.31], [0.54, 8.21, 9.49], [9.47, 4.24, 0.39], [5.22, 6.43, 0.48], [1.8, 9.19, 0.79], [2.3, 2.88, 3.06], [2.54, 9.59, 8.06], [2.86, 0.95, 1.28], [1.61, 0.2, 5.31], [4.57, 8.68, 9.7], [4.16, 4.99, 8.94], [3.55, 4.56, 1.38], [4.74, 1.04, 5.1], [0.6, 0.94, 2.44], [1.82, 3.65, 8.86], [9.37, 6.81, 4.03], [9.0, 10.51, 2.22], [4.17, 7.56, 7.77], [1.62, 1.07, 9.27], [1.56, 8.42, 5.88]], "Si": [[4.05, 9.14, 8.18], [0.31, 0.92, 5.93], [3.66, 6.12, 0.98], [10.24, 10.63, 3.24], [6.75, 9.37, 6.81], [5.81, 7.42, 4.52], [3.7, 3.66, 2.74], [2.29, 2.4, 9.9], [5.63, 1.92, 3.92], [1.7, 9.42, 4.56], [8.68, 2.97, 10.3], [1.62, 2.02, 1.87], [8.18, 5.79, 3.54], [9.06, 4.28, 5.85], [7.9, 5.43, 8.63], [4.73, 2.32, 6.18], [4.29, 3.38, 8.44], [1.34, 7.7, 0.26], [0.28, 1.45, 8.4], [3.08, 6.35, 3.82], [5.49, 9.51, 0.12], [7.52, 2.6, 7.8], [7.53, 7.93, 9.39], [6.01, 0.74, 8.68], [6.62, 6.36, 6.79], [8.64, 10.5, 7.71], [10.38, 6.9, 8.86], [4.27, 8.53, 2.83], [2.83, 10.02, 1.71], [5.4, 4.81, 4.9], [8.2, 1.25, 5.17]]}}, "density": {"method": "The volume that VASP's r²SCAN+rVV10 gave after the learned potential's quench.", "known_error": "It was 4% from the measured density (root mean square) in 45 oxide glasses and dense films.", "g_per_cm3": 2.85}, "thermal_conductivity": {"method": "Calculated by the harmonic theory of Allen and Feldman, in r²SCAN+rVV10 without spin, by our plane-wave PAW DFT code. That relaxed the cell's atoms again at its volume, to 0.003 eV/Å, and found its force constants by perturbation theory, at 500 eV and Γ. They were interpolated to 4×4×4 wavevectors, with the long-ranged forces of the Born charges. A mode's diffusivity sums its couplings to the others by the heat flux, and we gave that sum's delta function a Gaussian's standard deviation of 1.6 meV, which is four spacings of the lower half of the modes. The modes have Bose–Einstein statistics, and the structure is frozen at every temperature. Anharmonicity, the long free paths of sound waves, any electrons' heat and a film's interfaces are left out.", "known_error": "It usually reads low, and it failed its check on films. For about 55 bulk oxide glasses at room temperature, it gave a median 0.8 of the measured value, and 0.65 to 1.1 for eight in ten. About a quarter of those were measured as diffusivities, which we multiplied by our own heat capacities. For 19 oxide and nitride films the median was 0.8 too, but that range was 0.5 to 1.6, and it predicted the changes between one laboratory's films no better than assuming none. In–Zn and In–Ga–Zn oxides read 0.45 to 0.75, and no oxide of Hf or Zr could be checked. Other temperatures are nearly unchecked, and the cold values can be much lower still, as Si₃N₄'s was at 100 K.", "cautions": ["Some of these results are doubtful; see the notes after them."], "at_300_k_w_per_m_k": 1.2, "along_x_y_and_z_at_300_k_w_per_m_k": [1.18, 1.13, 1.29], "by_temperature_w_per_m_k": {"100 K": 0.457, "150 K": 0.726, "200 K": 0.932, "250 K": 1.09, "300 K": 1.2, "400 K": 1.36, "500 K": 1.45, "600 K": 1.51}, "notes_on_the_results": {"cautions": ["In this cell, halving or doubling the Gaussian changes the value at 100 K by 14%."]}}, "dielectric_response": {"method": "Perturbation theory in r²SCAN+rVV10 by our DFT code, on a shifted 2×2×2 mesh, with the ions' part from the harmonic modes at Γ. One soft mode can dominate that part in a cell.", "known_error": "These weren't themselves checked against measurements. In 356 oxide cells both constants were a median 2% above those of a method in VASP, whose static constant erred by about 25% against measured oxides. That one was 1.6 to 1.8 times too high for five of nine films with much La or Zr, and only 0.4 to 0.6 of the four highest measured constants, those of Nb₂O₅, SrTa₂O₆, LaLuO₃ and a bismuth borate.", "electronic_dielectric_constant": 3.38, "static_dielectric_constant": 7.35, "mean_born_charges_e": {"Al": 2.86, "N": -2.28, "O": -1.93, "Si": 3.12}}, "run_times": ["r²SCAN+rVV10 relaxation, perturbation theory with a field and Allen–Feldman sums in our DFT code (104 atoms): 426 s on 16 vCPUs (AMD EPYC)."]}